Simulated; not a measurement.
{"material": "I4/mcm CuAl₂(211) on I4₁md TaP(103)", "family": "joints between two conductors", "design": {"substrate": "TaP", "film": "CuAl2", "fit": 1}, "method": "One abrupt interface between two stoichiometric slabs in vacuum, at 0 K, with the film strained to the substrate. Indices are on the axes of each space group's standard setting. Each crystal was relaxed beforehand in r²SCAN+rVV10 in VASP. The learned potential PET-MAD ranked its faces and endings, and with D3 chose the arrangement, and but for magnetic metals and some other magnets set the film's thinning and inner displacements and each slab's far face, which DFT holds as they are. r²SCAN+rVV10 in our DFT code (PAW, 480 eV, dipole correction) relaxed up to 6 Å on each side of the interface, and the same atoms of each slab alone, for up to three pairs of endings. The values are those of the pair with the highest work of separation less the cost of its two cuts, which is the potential's less what the bare slabs gain in DFT.", "check_against_measurements": {"summary": "The works were compared with published values for 30 pairs. The 6 pairs of solid elements, whose values rest on estimated surface energies, were 0.27 J/m² off (root mean square), but the 24 of a metal on a carbide, nitride or boride, mostly measured as liquid drops and then raised by 28% (the median by which the solid metals' calculated surface energies exceed their liquids' measured surface tensions), were 1.3 J/m² too high on average, and their differences hardly beat predicting none (1.15 against 1.26 J/m²). The work functions of 41 faces, nearly all of elements, were 0.31 eV off, and 0.11 eV too low on average. Works between other compounds, and the distance, are unchecked. About a fifth of the library was added after this comparison: most of its magnets, ordered alloys and semimetals, every crystal of over 24 atoms, and those with Pr, Nd or a noble gas.", "properties": {"work of separation": {"bar": "missed, with an error in a change of 1.18 J/m², against a bar of 0.45 and 1.44 for predicting no change", "least_change_taken_as_resolved": "1.45 J/m²"}, "contact potential": {"bar": "missed, with an error in a change of 0.41 eV, against a bar of 0.30 and 0.82 for predicting no change", "least_change_taken_as_resolved": "0.45 eV"}}}, "warnings": ["Nothing tests how far the two crystals would react in time, or whether this interface could be grown. Other faces, endings or oxygen contents can give very different values."], "caution": "Some of these results are doubtful; see the notes after them.", "substrate": {"formula": "TaP", "space_group": "I4_1md", "lattice_lengths_A": [3.318, 3.318, 11.35], "face": "(103)", "cells_in_the_ending": 1, "outer_planes_before_relaxing": "P, TaP at 0.6 Å, Ta at 1.2 Å, P at 2.5 Å", "on_the_relaxed_bare_face": "each element's outermost atom lies at a depth of 0.0 Å for P and 0.8 Å for Ta", "bare_work_function_eV": 4.96}, "film": {"formula": "CuAl2", "space_group": "I4/mcm", "lattice_lengths_A": [5.99, 5.99, 4.791], "face": "(211)", "cells_in_the_ending": 1, "outer_planes_before_relaxing": "CuAl, Al₂ at 0.6 Å, CuAl at 1.1 Å, CuAl at 2.4 Å", "on_the_relaxed_bare_face": "each element's outermost atom lies at a depth of 0.0 Å for Cu and 0.4 Å for Al", "note": "The lattice lengths are the unstrained crystal's, and the bare levels the strained film's.", "bare_work_function_eV": 4.26}, "fit": "2 cells of CuAl₂(211) on 3 of TaP(103), with [01-1] along [3-1-1], in 75.1 Å² and 120 atoms; the film is strained by +3.4% and −1.2% in the plane and −0.7% along its normal", "values": {"work_of_separation_J_per_m2": 2.22, "shortest_distance_across_A": 2.24, "contact_potential_eV": -0.7}, "standard_errors": {}, "definitions": {"work_of_separation_J_per_m2": "The energy to part the interface into two relaxed slabs, with the film still strained.", "shortest_distance_across_A": "The shortest distance between an atom of the substrate and one of the film.", "contact_potential_eV": "The film's work function less the substrate's, on the bare faces that join."}, "search": ["the learned potential PET-MAD, with D3's dispersion, relaxed 32 placings, and has a work of separation of 2.42 J/m² for this one", "TaP ends, before relaxing and in one cell of its face, in P, TaP at 0.6 Å, Ta at 1.2 Å, P at 2.5 Å", "CuAl₂ ends, before relaxing and in one cell of its face, in CuAl, Al₂ at 0.6 Å, CuAl at 1.1 Å, CuAl at 2.4 Å"], "other_endings": [], "bonding": "shortest distance across 2.24 Å (Cu–P, the film's atom first); contacts within 1.17 times their covalent radii and 0.7 Å of both atoms' shortest: Cu–P 5.3 per nm² at 2.24–2.57 Å, Al–P 9.3 per nm² at 2.32–2.62 Å, Cu–Ta 5.3 per nm² at 2.63–3.00 Å, Al–Ta 6.7 per nm² at 2.79–3.08 Å", "structure": {"cell_A": [[1.659, 7.548, 0.0], [-9.953, 0.0, 0.0], [0.0, 0.0, 35.84]], "symbols": "Ta Ta P P Ta Ta P P Ta Ta P P Ta Ta P P Ta Ta P P Ta Ta P P Ta Ta P P Ta Ta P P Ta Ta P P Ta Ta P P Ta Ta P P Ta Ta P P Ta Ta P P Ta Ta P P Ta Ta P P Cu Al Al Al Al Cu Cu Al Al Al Al Cu Cu Al Al Al Al Cu Cu Al Al Al Al Cu Cu Al Al Al Al Cu Cu Al Al Al Al Cu Cu Al Al Al Al Cu Cu Al Al Al Al Cu Cu Al Al Al Al Cu Cu Al Al Al Al Cu", "substrate_atoms": 60, "positions_from_the_learned_potential_A": [[-4.98, 2.23, 6.9], [-4.98, 5.57, 7.26], [-6.64, 0.38, 6.71], [-6.64, 3.84, 7.65], [-4.98, 0.15, 8.83], [-4.98, 3.34, 9.57], [-4.98, 5.9, 9.62], [-6.64, 1.52, 10.2], [-6.64, 5.47, 11.45], [-4.98, 1.15, 12.07], [-4.98, 3.67, 12.07], [-4.98, 6.9, 12.7], [-6.65, 3.26, 13.94], [-6.64, 6.48, 14.56], [-4.98, 1.46, 14.53], [-5.0, 4.69, 15.18], [-6.63, 1.09, 16.37], [-6.64, 4.29, 17.08], [-6.59, 6.82, 17.04], [-4.91, 2.51, 17.56], [-1.66, 2.23, 6.9], [-1.66, 5.57, 7.26], [-3.32, 0.38, 6.71], [-3.32, 3.84, 7.65], [-1.66, 0.15, 8.83], [-1.66, 3.34, 9.57], [-1.66, 5.9, 9.62], [-3.32, 1.52, 10.2], [-3.32, 5.47, 11.45], [-1.66, 1.15, 12.07], [-1.66, 3.67, 12.07], [-1.66, 6.89, 12.7], [-3.31, 3.27, 13.94], [-3.32, 6.49, 14.57], [-1.64, 1.46, 14.54], [-1.65, 4.71, 15.18], [-3.31, 1.09, 16.35], [-3.34, 4.35, 16.95], [-3.3, 6.89, 17.07], [-1.67, 2.64, 17.5], [-8.29, 2.23, 6.9], [-8.3, 5.57, 7.26], [0.0, 0.38, 6.71], [-0.0, 3.84, 7.65], [-8.29, 0.15, 8.83], [-8.29, 3.34, 9.57], [-8.29, 5.9, 9.62], [-0.0, 1.52, 10.2], [0.0, 5.47, 11.45], [-8.29, 1.15, 12.07], [-8.29, 3.67, 12.07], [-8.3, 6.9, 12.69], [0.01, 3.27, 13.94], [0.01, 6.49, 14.57], [-8.31, 1.46, 14.55], [-8.28, 4.69, 15.21], [-0.01, 1.05, 16.42], [0.02, 4.37, 17.05], [-0.06, 6.86, 17.08], [-8.37, 2.48, 17.68], [-8.61, 5.2, 29.13], [-1.41, 1.84, 28.79], [-7.53, 7.31, 28.57], [-1.19, 4.75, 28.69], [-8.91, 2.93, 28.4], [-0.04, 6.97, 28.16], [-7.89, 1.14, 26.92], [1.07, 5.25, 26.65], [-1.62, 3.34, 26.38], [-0.45, 0.76, 26.28], [-1.46, 6.33, 26.04], [-9.07, 2.89, 25.79], [-0.29, 4.61, 24.6], [-7.89, 1.15, 24.38], [1.04, 6.77, 24.1], [-7.79, 4.19, 24.01], [-0.52, 2.27, 23.7], [-1.48, 6.33, 23.49], [-9.26, 0.55, 22.34], [-0.31, 4.62, 22.07], [-7.91, 2.69, 21.8], [-1.8, 0.13, 21.78], [-7.88, 5.84, 21.31], [-0.49, 2.28, 21.12], [-1.76, 3.83, 19.58], [-9.0, 0.69, 19.85], [-0.65, 6.03, 19.49], [-9.07, 3.81, 19.64], [-1.56, 1.04, 19.19], [-8.2, 6.15, 18.64], [-3.63, 5.2, 29.13], [-6.38, 1.84, 28.79], [-2.55, 7.31, 28.57], [-6.16, 4.75, 28.69], [-3.93, 2.93, 28.4], [-5.02, 6.97, 28.16], [-2.91, 1.14, 26.92], [-3.91, 5.25, 26.65], [-6.6, 3.34, 26.38], [-5.42, 0.76, 26.28], [-6.44, 6.33, 26.04], [-4.1, 2.89, 25.79], [-5.26, 4.61, 24.6], [-2.91, 1.15, 24.38], [-3.94, 6.77, 24.1], [-2.81, 4.19, 24.01], [-5.49, 2.26, 23.74], [-6.46, 6.36, 23.48], [-4.28, 0.55, 22.38], [-5.31, 4.63, 22.09], [-2.93, 2.7, 21.7], [-6.76, 0.06, 21.62], [-2.84, 5.67, 21.5], [-5.44, 2.26, 21.2], [-6.69, 4.13, 20.05], [-4.1, 0.59, 19.89], [-5.59, 6.19, 19.19], [-4.3, 3.79, 19.57], [-6.61, 1.72, 19.16], [-3.12, 5.93, 19.11]], "relaxed_positions_A": [[-4.98, 2.23, 6.9], [-4.98, 5.57, 7.26], [-6.64, 0.38, 6.71], [-6.64, 3.84, 7.65], [-4.98, 0.15, 8.83], [-4.98, 3.34, 9.57], [-4.98, 5.9, 9.62], [-6.64, 1.52, 10.2], [-6.64, 5.47, 11.45], [-4.98, 1.15, 12.07], [-4.98, 3.67, 12.07], [-4.98, 6.89, 12.7], [-6.64, 3.27, 13.94], [-6.64, 6.5, 14.57], [-4.98, 1.47, 14.56], [-5.0, 4.69, 15.17], [-6.62, 1.07, 16.43], [-6.63, 4.29, 17.07], [-6.61, 6.83, 17.07], [-4.91, 2.53, 17.6], [-1.66, 2.23, 6.9], [-1.66, 5.57, 7.26], [-3.32, 0.38, 6.71], [-3.32, 3.84, 7.65], [-1.66, 0.15, 8.83], [-1.66, 3.34, 9.57], [-1.66, 5.9, 9.62], [-3.32, 1.52, 10.2], [-3.32, 5.47, 11.45], [-1.66, 1.15, 12.07], [-1.66, 3.67, 12.07], [-1.65, 6.89, 12.7], [-3.31, 3.28, 13.94], [-3.32, 6.5, 14.58], [-1.65, 1.47, 14.55], [-1.64, 4.71, 15.19], [-3.29, 1.09, 16.4], [-3.34, 4.32, 16.97], [-3.28, 6.89, 17.08], [-1.65, 2.64, 17.53], [-8.29, 2.23, 6.9], [-8.3, 5.57, 7.26], [0.0, 0.38, 6.71], [-0.0, 3.84, 7.65], [-8.29, 0.15, 8.83], [-8.29, 3.34, 9.57], [-8.29, 5.9, 9.62], [-0.0, 1.52, 10.2], [0.0, 5.47, 11.45], [-8.29, 1.15, 12.07], [-8.29, 3.67, 12.07], [-8.29, 6.89, 12.7], [0.01, 3.28, 13.95], [0.01, 6.5, 14.59], [-8.29, 1.47, 14.57], [-8.29, 4.69, 15.21], [-0.01, 1.06, 16.42], [0.02, 4.37, 17.08], [-0.03, 6.88, 17.13], [-8.36, 2.51, 17.63], [-8.67, 5.21, 29.18], [-1.47, 1.85, 28.84], [-7.59, 7.31, 28.62], [-1.25, 4.75, 28.74], [-8.97, 2.93, 28.45], [-0.11, 6.97, 28.21], [-7.95, 1.14, 26.97], [1.01, 5.26, 26.7], [-1.68, 3.35, 26.43], [-0.51, 0.77, 26.33], [-1.53, 6.34, 26.09], [-9.13, 2.9, 25.84], [-0.35, 4.62, 24.65], [-7.95, 1.16, 24.43], [0.97, 6.77, 24.15], [-7.85, 4.2, 24.06], [-0.57, 2.25, 23.75], [-1.53, 6.34, 23.52], [-9.3, 0.55, 22.39], [-0.34, 4.59, 22.12], [-7.93, 2.68, 21.85], [-1.83, 0.11, 21.82], [-7.9, 5.8, 21.38], [-0.51, 2.28, 21.16], [-1.72, 3.83, 19.63], [-9.05, 0.62, 19.9], [-0.56, 6.03, 19.56], [-9.04, 3.74, 19.65], [-1.63, 1.08, 19.24], [-8.12, 6.05, 18.7], [-3.7, 5.21, 29.18], [-6.45, 1.85, 28.84], [-2.61, 7.31, 28.62], [-6.23, 4.75, 28.74], [-4.0, 2.93, 28.45], [-5.08, 6.97, 28.21], [-2.98, 1.14, 26.97], [-3.97, 5.26, 26.7], [-6.66, 3.35, 26.43], [-5.49, 0.77, 26.33], [-6.5, 6.34, 26.09], [-4.16, 2.9, 25.84], [-5.33, 4.62, 24.65], [-2.98, 1.16, 24.43], [-4.0, 6.77, 24.15], [-2.88, 4.2, 24.06], [-5.54, 2.26, 23.78], [-6.5, 6.36, 23.54], [-4.33, 0.55, 22.41], [-5.32, 4.66, 22.14], [-2.94, 2.68, 21.76], [-6.81, 0.07, 21.67], [-2.88, 5.7, 21.48], [-5.46, 2.29, 21.24], [-6.67, 4.16, 20.07], [-4.19, 0.58, 19.88], [-5.47, 6.24, 19.16], [-4.31, 3.79, 19.6], [-6.66, 1.78, 19.2], [-3.0, 5.88, 19.06]], "largest_force_eV_per_A": 0.063}, "notes_on_the_results": {"warnings": ["TaP has few states at its Fermi level, which its faces, strain or doping can therefore move, and it's calculated without spin–orbit coupling."]}, "run_times": ["structure search with the learned potential PET-MAD and D3 (120 atoms): 171 s on 16 vCPUs (AMD EPYC).", "r²SCAN+rVV10 relaxation of a slab in our DFT code, 3 runs (60 to 120 atoms): 49 to 119 s each on 16 vCPUs (AMD EPYC, Intel Xeon).", "r²SCAN+rVV10 single point of a slab in our DFT code (120 atoms): 200 s on 60 vCPUs (AMD EPYC).", "r²SCAN+rVV10 single point of a slab in our DFT code, 2 runs (60 atoms): 56 to 152 s each on 16 vCPUs (AMD EPYC)."]}